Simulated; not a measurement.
{"formula": "CaNi5Ge3", "space_group": "P4/mbm", "property": "surface energy and work function", "of": {"face": "(1 0 0)", "terminations": ["2 Ni, with Ni2Ge4 at 0.20 Å beneath it as cut", "Ge, with Ca2Ni4 at 0.19 Å beneath it as cut"]}, "method": {"name": "r²SCAN on a slab", "program": "dft", "known_error": "In our r²SCAN tests, work functions were 0.2 eV too low on average and up to 0.7 (37 faces of 16 crystals), and five elements' mean surface energies within 21% of measurement; compounds' are untested."}, "notes": ["The slab has no spin, so any moment that Ni would take up at the face is left out.", "The surface stress is rough: in our test on one face of a metal, it went from 0.8 to 1.9 N/m with the mesh and the thickness.", "The cut breaks 17.6 Ni–Ge (2.34 to 2.86 Å), 16.0 Ni–Ni (2.42 to 2.82 Å), 12.8 Ca–Ge (3.12 to 3.16 Å) and 6.4 Ca–Ni (3.10 to 3.34 Å) bonds per nm², for the two new faces together.", "The slab's two sides differ, so its energy and stress are their means, and any pair of numbers is in the order of the terminations.", "The slab is bare and stoichiometric. A learned potential (PET-OMat) chose its cut and starting positions, from which r²SCAN relaxed it, with its middle held. A reconstruction may have been missed, and no other thickness was tried."], "values": {"mean_surface_energy_J_per_m2": 1.53, "work_function_eV": [4.97, 3.77], "mean_tensile_surface_stress_averaged_over_directions_N_per_m": 1.7, "outer_atoms_move_out_from_slab_middle_A": [{"Ni": -0.37}, {"Ge": -0.01}]}, "structure": {"cell": {"a": 8.046, "c": 7.77}, "sites": [["Ca", "4g", 0.2485, 0.7485, 0], ["Ni", "2b", 0, 0, 0.5], ["Ni", "2c", 0, 0.5, 0.5], ["Ni", "16l", 0.0253, 0.2462, 0.3234], ["Ge", "4e", 0, 0, 0.1651], ["Ge", "4f", 0, 0.5, 0.1712], ["Ge", "4h", 0.2261, 0.7261, 0.5]], "relaxed_in": "r²SCAN", "starting_structure": "a calculated one from the Materials Cloud three-dimensional crystals database, as copied in the data set Massive Atomic Diversity", "slab": {"atoms": 72, "thickness_A": 16.1, "surface_cell": {"a": 7.77, "b": 8.05, "gamma": 90.0}}}, "ground_state": {"method": "r²SCAN", "program": "dft", "energy_above_hull_meV_per_atom": 0, "magnetic_order": "none"}, "run_times": {"this_property": ["The learned potential PET-OMat, first guess at the structure, which DFT may not use (36 atoms): 11 s on 4 vCPUs (Intel Xeon).", "The learned potential PET-OMat, screening and relaxations of candidate slabs, 3 runs (at most 112 atoms): from 85 s (1 face) to 4.2 min (8 faces) on 16 vCPUs (AMD EPYC), summing to 7.6 min.", "r²SCAN relaxation in a fixed cell, 5 runs (72 atoms, cell with vacuum): from 59 s (25 k-points, 4 steps) to 7.7 min (20 k-points, 5 steps) on 16 vCPUs, summing to 16 min.", "r²SCAN single point, 8 runs: from 48 s (36 atoms, 441 k-points) to 5.4 min (72 atoms, 35 k-points, cell with vacuum) on 16 vCPUs, summing to 19 min.", "Together these used 11 vCPU-hours.", "These runs were for 5 cuts of its faces together."]}}